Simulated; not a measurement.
{"formula": "SrCa2Mg2", "space_group": "P4/mbm", "property": "electric field gradients and quadrupole couplings", "method": {"name": "r²SCAN", "program": "dft", "known_error": "In our tests on 74 crystals, 83 quadrupole couplings of various elements lay typically 10% from the measured ones, and within 25% four times in five, though small ones can be far off."}, "notes": ["The gradients are for atoms at rest. Vzz is the tensor's principal value of largest size. A coupling is the size of eQVzz/h, for the isotope's tabulated quadrupole moment Q (Stone, IAEA, INDC(NDS)-0833, 2021)."], "caution": "Some of these results are doubtful; see the notes after them.", "values": {"sites": {"Sr": {"Vzz_1e21_V_per_m2": 4.88, "asymmetry": 0.0, "isotope": "87Sr", "quadrupole_coupling_size_MHz": 36.0, "highest_NQR_line_MHz": 5.99}, "Ca": {"Vzz_1e21_V_per_m2": 1.24, "asymmetry": 0.68, "isotope": "43Ca", "quadrupole_coupling_size_MHz": 1.22, "highest_NQR_line_MHz": 0.248}, "Mg": {"Vzz_1e21_V_per_m2": 0.65, "asymmetry": 0.92, "Vzz_axis": "along c", "isotope": "25Mg", "quadrupole_coupling_size_MHz": 3.12, "highest_NQR_line_MHz": 0.836}}}, "structure": {"cell": {"a": 9.479, "c": 4.139}, "sites": [["Sr", "2a", 0, 0, 0], ["Ca", "4h", 0.1669, 0.6669, 0.5], ["Mg", "4g", 0.3773, 0.8773, 0]], "relaxed_in": "r²SCAN", "starting_structure": "a calculated one from the Alexandria database"}, "ground_state": {"method": "r²SCAN", "program": "dft", "energy_above_hull_meV_per_atom": 66, "magnetic_order": "none"}, "notes_on_the_results": {"notes": ["At Sr and Ca, a coarser mesh of k-points may change the gradient by up to a quarter, or by 0.04 × 10²¹ V/m² where it is small.", "Where the asymmetry is near 1, Vzz's sign and axis say little.", "The remaining notes are on the crystal's structure and ground state.", "Another structure of this formula, one from Alexandria in space group P2_1/m, lies 12 meV per atom below the crystal."]}, "run_times": {"this_property": ["r²SCAN single point with electric field gradients, 2 runs (10 atoms): 5 s (500 k-points) and 19 s (1,078 k-points) on 16 vCPUs."]}}